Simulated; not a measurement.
{"property": "formation energy and charge levels of a defect in a 2D semiconductor or insulator", "host": "monolayer SnSe (puckered)", "formula": "SnSe", "defect": "Br on a site of Se", "symbol": "Br_Se", "series": ["Atoms on a site of Se, in monolayer SnSe, with what is put in changing", "Monolayers with Br on the site of an anion, with the host changing"], "method": "Plane-wave PAW DFT in our DFT code, on a free-standing monolayer that repeats only in its plane, with no symmetry and no vibrations. r²SCAN+rVV10 made 68 rough relaxations in a cell of 48 sites at one k-point, from different sites, remade bonds, random moves and net spins, and from the lowest neutral shapes among 120 relaxations in a learned potential. The search had no starts from the learned potential PET-MAD. In 3,051 other cases its starts gave a neutral form over 0.1 eV (4% of a typical gap) below the other first starts' in 1.0%, and such a form of another defect in 2.4%. That test covered only neutral states. r²SCAN+rVV10 relaxed the lowest few at each charge in the main cell of 100 sites at Γ, and HSE06, which has no dispersion here, relaxed the lowest few of those, and each charge's shape at the next. r²SCAN+rVV10 also tried HSE06's lowest. rev-vdW-DF2 relaxed only r²SCAN+rVV10's lowest, or failing that HSE06's. Each of these three functionals has its own lattice, which is held. Forces were brought under 0.025 eV/Å. The charges from −2 to +2 were tried. The screened hybrid is a single point on HSE06's structure. It is r²SCAN with a share of exact exchange that follows the sheet's calculated screening, from 7% at short range to 100% at long range. Spin–orbit coupling is only in the values that name it, which are single points with any moment along the normal. Each listed charge's lowest state in the main cell was tested by our DFT code's search for lower electronic states. A charged cell is corrected to a lone defect by our own form of the dielectric-slab correction (after Komsa and others, Phys. Rev. X 4, 031044), with r²SCAN+rVV10's static polarisabilities and the far atoms' potentials.", "lab_check_and_known_error": "This kind missed its lab check for levels, sites and ionisation energies, and passed it for the type of doping. The levels were measured by tunnelling in Mo and W dichalcogenides on substrates, while these sheets are free, and are themselves uncertain by 0.1 to 0.35 eV. With spin–orbit shifts added, HSE06's one-electron levels missed 21 measured depths by 0.30 eV on average (14% of the gap, against a mark of 10%), mostly by being shallower, and ordered 87% of clearly different pairs rightly. Its charge transition levels missed 12 by 0.29 eV (15%), the screened hybrid's by 0.27 (14%), and both ordered only 55% rightly. HSE06 had the measured type of doping in 24 of 26 cases, and the site, shape or spin in 10 of 14, some of them measured on thicker crystals, and two hosts' ionisation energies missed by 3% on average. Before doubtful measurements were set aside those were 25 of 29, 10 of 15 and, for three hosts, 6%. No formation energy was checked against a measurement. In r²SCAN+rVV10, and mostly in Mo and W dichalcogenides, a cell about twice as large moved formation energies and levels by 0.02 eV on average (under 1% of the mean energy or gap), though a shallow carrier's can move by 0.2. In that functional VASP repeated 49 formation energies to 0.02 eV on average (0.7% of their mean size), and 99 levels to under 0.01 eV (0.3% of the gap). In 59 cases from across this kind, a search with three times the starts found an HSE06 state that was over 0.1 eV lower (4% of a typical gap) at 10 of 195 charges, by up to 0.85 eV, though at none in a Mo or W dichalcogenide.", "definitions": "A defect counts as named while its guests stay near their sites and no other atom leaves its own by most of a bond. Other defects of the same atoms, such as swaps, weren't searched in full. Charge transition levels are thermodynamic, between the lowest shapes and spins found at each charge, and include the weakly screened energy of charging a sheet in vacuum. Of the band gaps, only the screened hybrid's and G₀W₀'s have that energy too, so a level just beyond another method's edge (a negative depth) can be inside a free sheet's gap. The screened hybrid's depths can be a few tenths of an eV too large, as its gap is mostly wider than G₀W₀'s and lacks spin–orbit coupling. A substrate or a dielectric would narrow the gap, and make donors and acceptors shallower. A carrier spreads over the cell if its mean weight on the outer half of the atoms is over 60% of that on all. A charge that is only such a carrier isn't counted, and a method that doesn't hold a charge has no value for its levels. A defect that is positive at mid-gap acts as a donor, and one that is negative as an acceptor, while a neutral one may still be a deep trap. There two charges are given where a level lies within 0.1 eV, and a neutral defect's spread carrier counts as given up. The screening length is 2π times the in-plane polarisability. One-electron levels are Kohn–Sham eigenvalues above that method's valence band, aligned by the far atoms with no charge correction. They're among the ten bands on either side of the last filled one, less those that spread over the cell. Without spin or spin–orbit coupling each holds two electrons. HSE06's solid reservoirs have r²SCAN+rVV10's cells, which are scaled to its own minimum unless they hold layers, chains or molecules. In a limit that is rich in one of the host's elements, the monolayer sets the other's, and no further compound is considered. A method in which the monolayer is unstable against its elements has no such limits. Heights count from the bent sheet, and nearest atoms are in Å from the defect's middle, with z along the normal. Moments are Hirshfeld's. A small v is a vacancy.", "notes": ["Br_Se(-1) ended with another shape in rev-vdW-DF2 than it started with.", "At the charge +2, r²SCAN+rVV10 didn't hold a further hole at the defect.", "In the screened hybrid the charge -2 is stable over less than 0.15 eV, which is within the method's error."], "host_values": {"lattice_constants_Å": {"HSE06": [4.196, 4.51], "r²SCAN+rVV10": [4.168, 4.492], "rev-vdW-DF2": [4.267, 4.393]}, "bonds_in_HSE06_Å": {"Sn–Se": [2.69, 2.82]}, "band_gap_eV": {"HSE06": 1.6, "screened hybrid": 2.19, "r²SCAN+rVV10": 1.39, "rev-vdW-DF2": 1.01, "r²SCAN+rVV10 with spin–orbit coupling": 1.3, "G₀W₀ from r²SCAN, on HSE06's structure": 2.22}, "valence_band_from_the_vacuum_eV": {"HSE06": -4.77, "screened hybrid": -5.08, "r²SCAN+rVV10": -4.65, "rev-vdW-DF2": -4.53, "r²SCAN+rVV10 with spin–orbit coupling": -4.64}, "static_screening_length_in_r²SCAN+rVV10_Å": 116.7, "carriers_trapped_by_the_perfect_sheet": {"about": "In the same cells and methods, the sheet with no defect was searched for a pair of holes or of electrons that traps itself, from joined atoms and broken bonds, and in HSE06 for a single carrier, from a few distortions. A positive depth means that they are lower trapped than in the band, and a negative one that the state is metastable. No barrier to trapping was calculated, and none of this was checked against a measurement.", "states": [{"carriers": "two electrons", "structure_in_HSE06": "Of the host's atoms, these have drawn together: Se–Sn from 3.37 to 2.87 Å, Se–Sn from 3.37 to 2.95 Å and Sn–Sn from 4.20 to 3.13 Å. Of the host's atoms, these have drawn apart: Se–Sn from 2.82 to 3.43 Å (×2). The sheet bends by 0.4 Å across the cell.", "transition": "(0/-2)", "below_the_conduction_band_eV": {"HSE06": -0.22, "screened hybrid": 0.1, "r²SCAN+rVV10": -0.31}}]}, "formation_energy_eV_per_formula_unit": {"HSE06": -0.79, "r²SCAN+rVV10": -0.65, "rev-vdW-DF2": -0.69}}, "formation_energy_when_neutral_eV": {"caution": "Some of these results are doubtful; see the notes after them.", "from solid Br (Cmce) and solid Se (P3_121)": {"HSE06": 0.74, "r²SCAN+rVV10": 0.73, "rev-vdW-DF2": 0.46}, "on the two limits": "They are lower bounds, since a guest's own compounds with the host's elements may form first, which can raise them by several eV.", "Sn-rich, with Br from solid Br (Cmce)": {"HSE06": -0.05, "r²SCAN+rVV10": 0.08, "rev-vdW-DF2": -0.22}, "Se-rich, with Br from solid Br (Cmce)": {"HSE06": 0.74, "r²SCAN+rVV10": 0.73, "rev-vdW-DF2": 0.46}, "notes_on_the_results": {"caution": ["A carrier spreads over the cell, so this value depends on the cell's size. In r²SCAN+rVV10 it moves by +0.24 eV from Γ to the zone's boundary."]}}, "charge_with_the_Fermi_level_at_mid_gap": {"HSE06": "+1", "screened hybrid": "+1", "r²SCAN+rVV10": "+1", "rev-vdW-DF2": "+1"}, "charges_stable_within_the_gap": {"HSE06": [1, -1], "screened hybrid": [1, -1, -2]}, "charge_transition_levels": [{"transition": "(+1/0)", "caution": "Some of these results are doubtful; see the notes after them.", "from_the_vacuum_eV": {"HSE06": -3.45, "screened hybrid": -3.39, "r²SCAN+rVV10": -3.52, "rev-vdW-DF2": -3.71, "r²SCAN+rVV10 with spin–orbit coupling": -3.55}, "above_the_valence_band_eV": {"HSE06": 1.32, "screened hybrid": 1.69, "r²SCAN+rVV10": 1.13, "rev-vdW-DF2": 0.83, "r²SCAN+rVV10 with spin–orbit coupling": 1.09}, "below_the_conduction_band_eV": {"HSE06": 0.28, "screened hybrid": 0.5, "r²SCAN+rVV10": 0.26, "rev-vdW-DF2": 0.19, "r²SCAN+rVV10 with spin–orbit coupling": 0.21}, "notes_on_the_results": {"caution": ["A carrier spreads over the cell, so this is a shallow, band-like level whose depth is mostly set by the cell's size, above all in the screened hybrid. In r²SCAN+rVV10 it moves by +0.25 eV from Γ to the zone's boundary. In HSE06 the charge 0 is never the lowest (negative U)."]}}, {"transition": "(0/-1)", "caution": "Some of these results are doubtful; see the notes after them.", "from_the_vacuum_eV": {"HSE06": -3.73, "screened hybrid": -3.84, "r²SCAN+rVV10": -3.69, "rev-vdW-DF2": -3.69, "r²SCAN+rVV10 with spin–orbit coupling": -3.69}, "above_the_valence_band_eV": {"HSE06": 1.05, "screened hybrid": 1.24, "r²SCAN+rVV10": 0.96, "rev-vdW-DF2": 0.85, "r²SCAN+rVV10 with spin–orbit coupling": 0.95}, "below_the_conduction_band_eV": {"HSE06": 0.55, "screened hybrid": 0.95, "r²SCAN+rVV10": 0.43, "rev-vdW-DF2": 0.16, "r²SCAN+rVV10 with spin–orbit coupling": 0.35}, "notes_on_the_results": {"caution": ["A carrier spreads over the cell at one of the two charges, so this value depends on the cell's size. In r²SCAN+rVV10 it moves by -0.24 eV from Γ to the zone's boundary. In HSE06 the charge 0 is never the lowest (negative U)."]}}, {"transition": "(-1/-2)", "from_the_vacuum_eV": {"HSE06": -3.09, "screened hybrid": -3.15, "r²SCAN+rVV10": -3.14, "rev-vdW-DF2": -3.18, "r²SCAN+rVV10 with spin–orbit coupling": -3.16}, "above_the_valence_band_eV": {"HSE06": 1.69, "screened hybrid": 1.94, "r²SCAN+rVV10": 1.52, "rev-vdW-DF2": 1.36, "r²SCAN+rVV10 with spin–orbit coupling": 1.48}, "below_the_conduction_band_eV": {"HSE06": -0.09, "screened hybrid": 0.25, "r²SCAN+rVV10": -0.13, "rev-vdW-DF2": -0.34, "r²SCAN+rVV10 with spin–orbit coupling": -0.18}, "notes_on_the_results": {"caution": ["In HSE06 and the screened hybrid the perfect sheet's own level for trapped electrons is deeper than this one or within 0.2 eV of it, so in this step the defect holds them little better, if at all."]}}, {"transition": "(+1/-1)", "from_the_vacuum_eV": {"HSE06": -3.59, "screened hybrid": -3.62, "r²SCAN+rVV10": -3.61, "rev-vdW-DF2": -3.7, "r²SCAN+rVV10 with spin–orbit coupling": -3.62}, "above_the_valence_band_eV": {"HSE06": 1.19, "screened hybrid": 1.47, "r²SCAN+rVV10": 1.04, "rev-vdW-DF2": 0.84, "r²SCAN+rVV10 with spin–orbit coupling": 1.02}, "below_the_conduction_band_eV": {"HSE06": 0.41, "screened hybrid": 0.72, "r²SCAN+rVV10": 0.34, "rev-vdW-DF2": 0.17, "r²SCAN+rVV10 with spin–orbit coupling": 0.28}}], "agreement_of_the_methods": "HSE06, r²SCAN+rVV10 and rev-vdW-DF2 agree on the sign of the formation energy from the elements, and span 0.28 eV, or 38% of the largest. HSE06, screened hybrid, r²SCAN+rVV10 and rev-vdW-DF2 agree on its charge at mid-gap. From the vacuum, the 4 functionals' (+1/0) levels span 0.32 eV, or 20% of HSE06's gap. From the vacuum, the 4 functionals' (0/-1) levels span 0.15 eV, or 9% of HSE06's gap. From the vacuum, the 4 functionals' (-1/-2) levels span 0.09 eV, or 6% of HSE06's gap. From the vacuum, the 4 functionals' (+1/-1) levels span 0.11 eV, or 7% of HSE06's gap.", "states": [{"charge": 1, "method": "HSE06", "net_spin_μB": 0, "structure": "One Br lies on a site of Se, with 1 Sn at 2.76 Å. From it, that site's other neighbours are 2 Sn at 3.19 Å. Of the host's atoms, these have drawn together: Se–Sn from 3.37 to 2.96 Å (×2).", "Bader_charges_e": ["Br -0.64"], "one_electron_levels_in_the_gap_eV": {"HSE06": [], "r²SCAN+rVV10 with spin–orbit coupling": []}, "charge_correction_eV": 0.44, "nearest_atoms": ["Br 0.00 0.00 1.29", "Sn 0.00 -0.45 -1.44", "Sn 2.36 2.13 1.46", "Sn -2.36 2.13 1.46", "Sn 2.13 -2.73 1.50", "Sn -2.13 -2.73 1.50", "Se 2.09 -2.25 -1.16", "Se -2.09 -2.25 -1.16", "Se 2.09 2.24 -1.20", "Se -2.09 2.24 -1.20"]}, {"charge": 0, "method": "HSE06", "net_spin_μB": 1, "structure": "One Br lies on a site of Se, with 1 Sn at 2.76 Å. From it, that site's other neighbours are 2 Sn at 3.21 Å. Of the host's atoms, these have drawn together: Se–Sn from 3.37 to 2.96 Å (×2).", "Bader_charges_e": ["Br -0.65"], "electrons_spread_over_the_cell": 1, "one_electron_levels_in_the_gap_eV": {"HSE06": [], "r²SCAN+rVV10 with spin–orbit coupling": []}, "nearest_atoms": ["Br 0.00 0.00 1.31", "Sn -0.01 -0.40 -1.42", "Sn -2.34 2.19 1.46", "Sn 2.34 2.18 1.46", "Sn 2.13 -2.67 1.47", "Sn -2.13 -2.67 1.48", "Se 2.09 -2.21 -1.19", "Se -2.10 -2.21 -1.18", "Se -2.11 2.29 -1.19", "Se 2.10 2.29 -1.20"], "next_states_found": [{"higher_by_eV": {"HSE06": 0.1}, "net_spin_μB": 1, "structure": "One Br lies 1.03 Å outwards and 0.56 Å sideways from a site of Se, with 2 Sn at 2.89 Å. From it, that site's other neighbours are 1 Sn at 3.50 Å. The sheet bends by 0.2 Å across the cell."}, {"higher_by_eV": {"HSE06": 0.12}, "net_spin_μB": 1, "structure": "One Br lies 0.56 Å outwards and 0.15 Å sideways from a site of Se, with 2 Sn at 2.94 Å. From it, that site's other neighbours are 1 Sn at 3.68 Å."}]}, {"charge": -1, "method": "HSE06", "net_spin_μB": 0, "structure": "One Br lies 1.18 Å outwards and 0.71 Å sideways from a site of Se, with 2 Sn at 2.88 Å. From it, that site's other neighbours are 1 Sn at 3.83 Å. Of the host's atoms, these have drawn apart: Se–Sn from 2.82 to 3.53 Å (×2). The sheet bends by 0.3 Å across the cell.", "Bader_charges_e": ["Br -0.66"], "one_electron_levels_in_the_gap_eV": {"HSE06": ["0.23: filled, 62% on Sn, 37% on Se"], "r²SCAN+rVV10 with spin–orbit coupling": ["0.22 (×2): filled"]}, "charge_correction_eV": 0.45, "nearest_atoms": ["Br 0.00 0.35 2.62", "Sn 0.00 -1.02 -0.96", "Sn 2.38 1.79 1.87", "Sn -2.39 1.80 1.86", "Sn 1.64 -2.74 1.22", "Sn -1.64 -2.74 1.22", "Se 2.05 1.87 -0.79", "Se -2.06 1.87 -0.79", "Se 0.00 4.27 1.49", "Se 2.17 -2.69 -1.41", "Se -2.18 -2.69 -1.41"], "next_states_found": [{"higher_by_eV": {"HSE06": 0.12}, "net_spin_μB": 0, "structure": "One Br lies 1.53 Å outwards and 0.77 Å sideways from a site of Se, with 2 Sn at 2.98 and 3.06 Å. From it, that site's other neighbours are 3 Sn at 3.38, 3.43 and 4.19 Å. Around a taken site of Se, Sn–Sn has closed from 4.20 to 3.29 Å, Sn–Sn has closed from 4.20 to 3.38 Å and Sn–Sn has closed from 4.20 to 3.39 Å. The sheet bends by 0.3 Å across the cell."}, {"higher_by_eV": {"HSE06": 0.29}, "net_spin_μB": 0, "structure": "One Sn lies 0.83 Å outwards and 0.90 Å sideways from a site of Se, with 1 Br at 2.67 Å and 2 Sn at 3.05 and 3.19 Å. From it, that site's other neighbours are 1 Sn at 3.45 Å. One Br lies 2.68 Å beyond the sheet's outer plane of atoms, leaning from its nearest atom, with 1 Sn at 2.67 Å. A site of Sn is empty, and around it Se–Se is 3.93 Å, against 3.95 Å in the perfect sheet. Around a taken site of Se, Sn–Sn has closed from 4.20 to 3.52 Å. Those two sites are 2.82 Å apart. Of the host's atoms, these have drawn together: Se–Sn from 3.37 to 2.85 Å. The sheet bends by 0.2 Å across the cell."}]}, {"charge": -2, "method": "HSE06", "net_spin_μB": 1, "structure": "One Sn lies 0.67 Å outwards and 0.66 Å sideways from a site of Se, with 1 Br at 2.73 Å and 3 Sn at 3.10 and 3.21 (×2) Å. One Br lies 2.65 Å beyond the sheet's outer plane of atoms, leaning from its nearest atom, with 1 Sn at 2.73 Å. A site of Sn is empty, and around it Se–Se is 3.94 Å, against 3.95 Å in the perfect sheet. Those two sites are 2.82 Å apart. Of the host's atoms, these have drawn together: Se–Sn from 3.37 to 2.92 Å.", "largest_moments_μB": ["Sn 0.30", "Sn 0.23", "Sn 0.10"], "Bader_charges_e": ["Sn +0.41", "Br -0.69"], "one_electron_levels_in_the_gap_eV": {"HSE06": ["0.17: up, filled, 53% on Sn, 46% on Se", "0.48: up, filled, 65% on Sn, 34% on Se", "0.21: down, filled, 57% on Sn, 42% on Se", "1.13: down, empty, 71% on Sn, 27% on Se"], "r²SCAN+rVV10 with spin–orbit coupling": ["0.17: filled", "0.21: filled", "0.42: filled", "0.90: empty"]}, "charge_correction_eV": 2.0, "nearest_atoms": ["Sn -0.11 -0.12 1.91", "Br -1.29 -1.36 4.04", "Se 1.37 1.66 -0.98", "Sn -0.76 -0.83 -1.15", "Sn -2.78 1.34 1.36", "Sn -2.56 -2.72 1.21", "Se 3.60 -0.65 1.30", "Sn 1.26 -2.96 1.24", "Se 3.49 4.05 1.33", "Se -0.73 4.04 1.26", "Sn 3.33 3.51 -1.32", "Se -2.80 1.79 -1.26", "Sn -0.56 3.51 -1.40", "Se 1.37 -2.67 -1.41", "Sn 3.43 -0.72 -1.36", "Sn 5.53 1.31 1.47", "Se -2.83 -2.66 -1.51"]}], "lowest_neutral_shapes_of_the_search": [{"method": "r²SCAN+rVV10, roughly, in the small cell", "above_the_lowest_eV": 0.0, "net_spin_μB": 1, "structure": "One Br lies 0.49 Å outwards and 0.11 Å sideways from a site of Se, with 2 Sn at 2.92 and 2.94 Å. From it, that site's other neighbours are 1 Sn at 3.62 Å."}, {"method": "r²SCAN+rVV10, roughly, in the small cell", "above_the_lowest_eV": 0.04, "net_spin_μB": 1, "structure": "One Br lies 1.02 Å outwards and 0.52 Å sideways from a site of Se, with 2 Sn at 2.87 and 2.90 Å. From it, that site's other neighbours are 1 Sn at 3.50 Å. The sheet bends by 0.2 Å across the cell."}, {"method": "r²SCAN+rVV10, roughly, in the small cell", "above_the_lowest_eV": 0.04, "net_spin_μB": 1, "structure": "One Br lies 0.81 Å outwards and 0.52 Å sideways from a site of Se, with 2 Sn at 2.89 and 3.04 Å. From it, that site's other neighbours are 2 Sn at 3.35 and 3.48 Å. Around a taken site of Se, Sn–Sn has closed from 4.23 to 3.23 Å. Of the host's atoms, these have drawn together: Se–Sn from 3.36 to 2.93 Å. The sheet bends by 0.2 Å across the cell."}, {"method": "r²SCAN+rVV10, roughly, in the small cell", "above_the_lowest_eV": 0.05, "net_spin_μB": 1, "structure": "One Br lies 1.09 Å outwards and 0.58 Å sideways from a site of Se, with 2 Sn at 2.85 and 2.91 Å. From it, that site's other neighbours are 1 Sn at 3.47 Å. The sheet bends by 0.2 Å across the cell."}], "run_times": ["r²SCAN+rVV10 single point in our DFT code (48 atoms): 23 s on 4 vCPUs (AMD EPYC).", "r²SCAN+rVV10 rough relaxations of the search, up to eight in turn, in our DFT code, 15 runs (48 atoms): 124 to 1,165 s each on 4 vCPUs (AMD EPYC 9755).", "relaxations with a learned potential, and not DFT (48 atoms): 2 s on one shared H100.", "r²SCAN+rVV10 single point in our DFT code, 6 runs (100 atoms): 43 to 179 s each on 16 vCPUs (AMD EPYC, AMD EPYC 9755, Intel Xeon 6975P-C).", "r²SCAN+rVV10 relaxation in our DFT code, 10 runs (100 atoms): 123 to 497 s each on 16 vCPUs (AMD EPYC 9755, Intel Xeon 6975P-C).", "HSE06 single point in our DFT code (100 atoms): 12 s on one H200.", "HSE06 relaxation in our DFT code, 11 runs (100 atoms): 15 to 30 s each on one H100.", "HSE06 search for a lower electronic state in our DFT code, 5 runs (100 atoms): 34 to 42 s each on one H100.", "r²SCAN+rVV10 search for a lower electronic state in our DFT code, 6 runs (100 atoms): 257 to 474 s each on 16 vCPUs (AMD EPYC 9755).", "screened hybrid single point in our DFT code (100 atoms): 36 s on one H200.", "screened hybrid single point with a search for a lower electronic state in our DFT code, 4 runs (100 atoms): 50 to 122 s each on one H100.", "rev-vdW-DF2 single point in our DFT code (100 atoms): 33 s on 16 vCPUs (AMD EPYC).", "rev-vdW-DF2 relaxation with a search for a lower electronic state in our DFT code, 4 runs (100 atoms): 139 to 450 s each on 16 vCPUs (AMD EPYC 9755, Intel Xeon Platinum 8488C).", "r²SCAN+rVV10 spin–orbit single point in our DFT code (100 atoms): 15 s on one H200.", "r²SCAN+rVV10 spin–orbit single point with a search for a lower electronic state in our DFT code, 4 runs (100 atoms): 16 to 35 s each on one H100."]}